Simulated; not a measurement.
{"material": "amorphous SiO₂/largely crystalline HfO₂ with an oxide layer of 50% Ca and 50% Ta", "family": "dipole layers between amorphous silica and largely crystalline hafnia", "design": {"dopant": "Ta", "codopant": "Ca", "share": 50}, "added_cations_1e14_per_cm2": {"Ca": 3.63, "Ta": 3.63}, "method": "Learned potentials made this structure. NEP89 quenched the two films, and PET-MAD relaxed them, and then, with every mass set to 25 u, melted the middle of the stack at 5000 K, held it at 3200 K for 4.5 ps, cooled it to 1400 K in 9 ps and then to 100 K, and relaxed it. r²SCAN at 500 eV (PAW, Γ point, dipole correction) then relaxed it for up to 12 steps, towards 0.12 eV/Å. Atoms tagged 0 stayed where the potentials put them, and those tagged 2 moved as one body. The undoped stacks' and crystalline oxides' values were calculated beforehand in the DFT code, with the same PAW files. A threshold shift is the vacuum step of a blank, which is the same stack with a layer of HfO₂, less this stack's.", "check_against_measurements": "This method missed its check: for six elements, differences between mean shifts were 0.32 V off, where 0.25 was allowed and predicting no change gives 0.44. That supports a large change's direction, and not its size. The other quantities are unchecked. No measured shift was compared for Ca.", "limits": "There is no silicon channel, gate metal or fixed charge, and the layer was put at the interface by hand. The potentials have no explicit long-range electrostatics. PET-MAD's energies favour large dipoles more than r²SCAN's do, so it probably exaggerates differences between layers. The slab's free faces can set its gap. The melt's height is fixed by an assumed volume for each oxide, which the added thickness mostly repeats.", "note": "This is one small glass. Its step scatters from glass to glass by 0.6 to 1.2 V, depending on the layer, so only the mean of many is a prediction. A state's shares are as the DFT code divides it among the atoms, and another division would give other shares.", "zero_of_the_shifts": "The blank only adds HfO₂ to HfO₂, which should shift nothing, yet its vacuum step lies 0.26 ± 0.05 V from that of the stack with no layer, for an unknown cause. So the zero of these shifts is unsure by about that much, and those from the blank were mostly more negative than the measured ones.", "threshold_shift_of_all_cells_V": {"mean": -0.554, "standard_error": 0.076, "cells": 128, "mean_from_the_stack_with_no_layer": -0.289}, "r2SCAN": {"vacuum_step_hafnia_less_silica_eV": -0.11, "slab_gap_eV": 4.022, "highest_filled_state_shares": {"O": 0.95, "Si": 0.0, "Hf": 0.05, "Ta": 0.0, "Ca": 0.0}, "lowest_empty_state_shares": {"O": 0.43, "Si": 0.02, "Hf": 0.28, "Ta": 0.25, "Ca": 0.02}, "threshold_shift_V": -1.41, "largest_force_left_eV_per_angstrom": 0.107, "dopants": {"Ca": {"effective_coordination_number": 5.26, "oxygen_bond_angstrom": 2.358, "share_of_its_oxygens_on_Si": 0.24, "share_of_its_oxygens_on_Hf": 0.62}, "Ta": {"effective_coordination_number": 4.5, "oxygen_bond_angstrom": 1.898, "share_of_its_oxygens_on_Si": 0.37, "share_of_its_oxygens_on_Hf": 0.47}}, "Si_O_Si_bridges": 44, "oxygens_on_one_Si": 8, "O_O_bonds": 0}, "structure_from_the_learned_potentials": {"cell_angstrom": [10.5, 10.5, 29.0], "elements": "O Si O Si O O O Si O O Si Si O O Si Si O Si O Si O O O O O O Si O O Si Si O Si O O O O O O O O O Si O Si Si Si Si O O O O O O O O Si Si O O O O Si Si O O Si O O O O Si O O Hf O Hf O O O O O O O Hf Hf O Hf O O O O O O O O O O O Hf O Hf O O O Hf Hf O Hf O Hf O O O O Hf O O O O O Hf Hf Hf O Hf O Hf O O O O O Hf Hf O Hf Hf Hf O Hf O Hf O Ta O O Ca O Ca O O O O O O Ca Ca Ta O Ta O O O O Ta", "tags": "1001101011100111000101100011100111001000000110010111100010001011001111101211211111111112221221112222222121112221222121212221111122212112222111221111111111111111111111", "positions_angstrom": [[0.805, 0.436, 12.668], [8.084, 5.656, 6.466], [2.458, 1.23, 7.663], [1.054, 1.503, 11.501], [3.996, 6.226, 9.83], [4.621, 7.228, 5.371], [2.612, 3.151, 9.659], [8.967, 0.831, 7.051], [3.782, 7.106, 12.326], [6.962, 9.906, 10.889], [3.14, 3.426, 11.162], [7.81, 8.662, 6.668], [7.625, 8.585, 8.301], [8.428, 6.522, 10.542], [3.043, 6.366, 11.126], [6.568, 9.092, 9.493], [8.011, 5.58, 8.095], [2.859, 3.557, 5.633], [8.404, 7.239, 6.139], [6.79, 6.342, 10.899], [5.014, 1.647, 7.109], [0.351, 7.029, 15.547], [7.533, 3.038, 11.476], [6.356, 9.006, 6.036], [0.539, 3.223, 7.831], [4.599, 8.04, 7.835], [6.163, 3.414, 10.617], [9.353, 4.218, 9.816], [0.017, 8.521, 13.133], [5.016, 5.669, 5.785], [3.93, 6.607, 8.261], [6.124, 7.66, 10.186], [1.228, 7.399, 9.068], [2.638, 4.888, 11.631], [9.648, 1.973, 6.102], [4.716, 5.544, 7.363], [1.377, 0.748, 10.093], [10.43, 6.488, 8.819], [6.643, 5.344, 5.701], [5.637, 10.237, 8.624], [2.336, 6.854, 8.019], [2.965, 3.714, 7.245], [6.07, 1.26, 8.256], [6.343, 4.952, 10.145], [3.695, 7.386, 13.936], [10.417, 3.417, 6.312], [4.815, 8.59, 6.305], [10.084, 9.898, 12.42], [9.85, 0.458, 8.345], [9.922, 9.663, 10.789], [7.582, 8.289, 13.015], [2.277, 2.393, 12.052], [1.67, 7.107, 10.635], [3.967, 4.629, 5.038], [7.546, 1.38, 7.609], [0.984, 8.976, 8.91], [7.282, 9.803, 12.521], [3.644, 0.997, 6.52], [3.87, 9.921, 6.09], [9.304, 4.615, 6.081], [4.738, 3.282, 11.414], [1.226, 3.705, 5.33], [9.086, 5.71, 9.269], [9.156, 3.435, 11.22], [8.76, 9.914, 6.263], [3.258, 1.998, 5.274], [0.226, 10.252, 9.498], [9.585, 4.287, 12.478], [6.023, 2.351, 9.429], [10.11, 2.148, 11.139], [10.492, 10.25, 15.177], [2.073, 2.758, 8.197], [8.482, 7.774, 20.276], [3.186, 9.149, 22.14], [8.54, 3.927, 18.587], [3.235, 7.67, 18.259], [1.434, 8.035, 22.425], [8.433, 5.273, 20.061], [1.399, 2.347, 20.294], [7.788, 7.529, 15.983], [8.49, 4.122, 16.291], [1.468, 5.174, 20.055], [5.218, 0.275, 19.361], [10.166, 7.633, 18.091], [3.334, 1.405, 19.773], [3.302, 6.325, 19.808], [4.908, 2.579, 20.354], [10.185, 0.122, 23.528], [8.433, 4.22, 23.954], [4.932, 4.219, 23.962], [10.177, 5.122, 18.1], [8.436, 1.414, 23.903], [1.436, 9.474, 23.952], [1.895, 9.328, 16.588], [3.071, 6.072, 14.716], [5.047, 10.152, 16.623], [10.184, 9.15, 22.139], [8.433, 9.472, 23.954], [4.934, 6.662, 23.904], [3.186, 5.369, 23.53], [10.181, 1.372, 21.943], [3.186, 0.119, 23.531], [1.431, 6.664, 23.897], [8.469, 2.658, 20.305], [1.43, 1.415, 23.901], [9.953, 1.184, 19.85], [10.106, 6.491, 19.838], [1.336, 7.781, 20.268], [6.684, 0.12, 23.53], [3.187, 3.9, 22.139], [8.432, 2.784, 22.428], [8.198, 0.246, 19.569], [6.68, 3.901, 22.141], [3.186, 1.373, 21.948], [4.935, 9.47, 23.957], [1.326, 3.756, 18.631], [6.679, 6.623, 21.948], [2.849, 10.058, 19.22], [6.682, 9.151, 22.138], [7.813, 10.465, 16.212], [10.184, 6.622, 21.944], [8.433, 8.035, 22.428], [6.683, 5.369, 23.532], [1.438, 8.788, 18.472], [4.843, 7.878, 20.318], [9.213, 6.135, 16.361], [6.436, 8.079, 18.356], [4.724, 9.062, 18.436], [1.437, 4.222, 23.954], [3.185, 6.623, 21.946], [4.938, 1.413, 23.906], [10.143, 2.528, 18.306], [8.436, 6.661, 23.898], [6.334, 4.013, 16.593], [6.667, 6.576, 19.713], [10.185, 3.898, 22.139], [4.934, 8.033, 22.429], [1.436, 2.784, 22.427], [10.185, 5.37, 23.527], [4.351, 3.785, 16.242], [6.65, 1.548, 19.825], [6.308, 5.231, 14.984], [4.933, 2.782, 22.431], [6.683, 1.375, 21.946], [0.986, 8.737, 15.019], [8.674, 0.097, 12.811], [2.675, 8.618, 14.086], [9.827, 6.507, 12.493], [5.18, 7.691, 14.472], [0.947, 1.142, 16.648], [1.408, 3.594, 16.112], [4.996, 5.406, 19.62], [6.674, 6.018, 12.462], [8.738, 5.95, 14.336], [6.204, 10.447, 13.566], [0.195, 10.386, 18.549], [8.412, 9.134, 17.999], [7.979, 3.806, 13.991], [6.964, 6.923, 14.343], [2.654, 5.253, 17.853], [2.826, 4.748, 16.091], [6.478, 2.33, 15.352], [6.858, 2.75, 18.182], [7.193, 5.457, 17.893], [2.685, 2.318, 18.14], [6.29, 0.441, 15.46]]}, "structure_after_r2SCAN": {"cell_angstrom": [10.5, 10.5, 29.0], "elements": "O Si O Si O O O Si O O Si Si O O Si Si O Si O Si O O O O O O Si O O Si Si O Si O O O O O O O O O Si O Si Si Si Si O O O O O O O O Si Si O O O O Si Si O O Si O O O O Si O O Hf O Hf O O O O O O O Hf Hf O Hf O O O O O O O O O O O Hf O Hf O O O Hf Hf O Hf O Hf O O O O Hf O O O O O Hf Hf Hf O Hf O Hf O O O O O Hf Hf O Hf Hf Hf O Hf O Hf O Ta O O Ca O Ca O O O O O O Ca Ca Ta O Ta O O O O Ta", "tags": "1001101011100111000101100011100111001000000110010111100010001011001111101211211111111112221221112222222121112221222121212221111122212112222111221111111111111111111111", "positions_angstrom": [[0.704, 0.46, 12.622], [8.084, 5.656, 6.466], [2.458, 1.23, 7.663], [1.024, 1.545, 11.496], [3.974, 6.258, 9.845], [4.621, 7.228, 5.371], [2.599, 3.187, 9.657], [8.967, 0.831, 7.051], [3.588, 7.305, 12.316], [6.89, 9.976, 10.822], [3.131, 3.449, 11.167], [7.81, 8.662, 6.668], [7.625, 8.585, 8.301], [8.37, 6.59, 10.521], [3.003, 6.41, 11.138], [6.553, 9.111, 9.471], [8.011, 5.58, 8.095], [2.859, 3.557, 5.633], [8.404, 7.239, 6.139], [6.728, 6.382, 10.844], [5.014, 1.647, 7.109], [0.143, 7.326, 15.54], [7.488, 3.068, 11.457], [6.356, 9.006, 6.036], [0.539, 3.223, 7.831], [4.599, 8.04, 7.835], [6.14, 3.44, 10.584], [9.352, 4.298, 9.905], [-0.208, 8.613, 13.088], [5.016, 5.669, 5.785], [3.93, 6.607, 8.261], [6.068, 7.693, 10.132], [1.22, 7.398, 9.061], [2.675, 4.919, 11.663], [9.648, 1.973, 6.102], [4.716, 5.544, 7.363], [1.332, 0.793, 10.081], [10.43, 6.488, 8.819], [6.643, 5.344, 5.701], [5.637, 10.237, 8.624], [2.336, 6.854, 8.019], [2.965, 3.714, 7.245], [6.07, 1.26, 8.256], [6.323, 4.974, 10.097], [3.416, 7.704, 13.897], [10.417, 3.417, 6.312], [4.815, 8.59, 6.305], [9.914, 9.999, 12.37], [9.85, 0.458, 8.345], [9.835, 9.722, 10.741], [7.302, 8.462, 12.998], [2.278, 2.395, 12.044], [1.617, 7.088, 10.618], [3.967, 4.629, 5.038], [7.546, 1.38, 7.609], [0.984, 8.976, 8.91], [7.093, 9.969, 12.465], [3.644, 0.997, 6.52], [3.87, 9.921, 6.09], [9.304, 4.615, 6.081], [4.729, 3.295, 11.392], [1.226, 3.705, 5.33], [9.069, 5.752, 9.289], [9.103, 3.504, 11.302], [8.76, 9.914, 6.263], [3.258, 1.998, 5.274], [0.217, 10.256, 9.494], [9.41, 4.356, 12.595], [6.007, 2.37, 9.403], [10.119, 2.273, 11.185], [10.083, 10.476, 14.953], [2.073, 2.758, 8.197], [7.706, 8.187, 20.098], [2.366, 9.574, 21.992], [7.703, 4.3, 18.432], [2.442, 8.004, 18.101], [0.613, 8.46, 22.277], [7.616, 5.698, 19.874], [0.607, 2.751, 20.157], [7.357, 7.673, 15.971], [7.814, 4.552, 16.306], [0.667, 5.57, 19.973], [4.415, 0.656, 19.125], [9.471, 7.962, 17.9], [2.547, 1.764, 19.633], [2.476, 6.714, 19.717], [4.112, 2.941, 20.183], [9.364, 0.547, 23.38], [7.612, 4.645, 23.806], [4.111, 4.644, 23.813], [9.448, 5.47, 18.07], [7.615, 1.839, 23.755], [0.616, 9.899, 23.804], [1.42, 9.818, 16.544], [2.697, 6.455, 14.671], [4.524, 10.456, 16.417], [9.363, 9.574, 21.99], [7.612, 9.896, 23.806], [4.113, 7.087, 23.756], [2.365, 5.794, 23.382], [9.36, 1.797, 21.795], [2.366, 0.544, 23.382], [0.61, 7.088, 23.749], [7.649, 3.055, 20.146], [0.609, 1.84, 23.752], [9.135, 1.571, 19.7], [9.304, 6.89, 19.728], [0.53, 8.193, 20.129], [5.864, 0.545, 23.382], [2.366, 4.325, 21.991], [7.612, 3.209, 22.28], [7.41, 0.612, 19.447], [5.86, 4.326, 21.992], [2.365, 1.798, 21.8], [4.114, 9.895, 23.809], [0.552, 4.121, 18.561], [5.858, 7.048, 21.8], [2.078, 10.396, 19.177], [5.861, 9.576, 21.99], [7.321, 10.737, 16.07], [9.363, 7.047, 21.796], [7.612, 8.46, 22.28], [5.862, 5.794, 23.384], [0.703, 9.183, 18.363], [4.033, 8.309, 20.148], [8.931, 6.474, 16.286], [5.624, 8.347, 18.176], [3.958, 9.399, 18.263], [0.616, 4.646, 23.806], [2.365, 7.048, 21.798], [4.117, 1.838, 23.758], [9.367, 2.899, 18.164], [7.615, 7.086, 23.75], [5.592, 4.254, 16.392], [5.809, 6.877, 19.587], [9.364, 4.323, 21.991], [4.113, 8.458, 22.281], [0.615, 3.209, 22.278], [9.364, 5.794, 23.379], [3.607, 4.078, 16.039], [5.845, 1.903, 19.654], [5.826, 5.448, 14.771], [4.112, 3.207, 22.282], [5.862, 1.8, 21.798], [0.719, 9.059, 14.95], [8.511, 0.229, 12.704], [2.434, 8.975, 14.038], [9.675, 6.569, 12.556], [4.904, 8.011, 14.428], [0.214, 1.499, 16.542], [0.626, 4.162, 15.907], [4.139, 5.77, 19.771], [6.539, 6.113, 12.4], [8.437, 6.183, 14.306], [5.957, 10.695, 13.372], [-0.574, 10.753, 18.42], [7.637, 9.409, 17.948], [7.604, 4.048, 13.996], [6.626, 7.113, 14.281], [2.008, 5.517, 17.823], [2.147, 5.172, 16.012], [5.949, 2.579, 15.161], [6.159, 2.941, 17.941], [6.048, 5.556, 17.894], [1.841, 2.627, 17.974], [5.809, 0.689, 15.278]]}, "run_times": ["melt and quench of 2 cells with the learned potential PET-MAD, 64 runs (166 atoms): 2,098 to 5,606 s each on 4 vCPUs (AMD EPYC, Intel Xeon).", "r²SCAN relaxation, 128 runs (166 atoms): 123 to 838 s each on 16 vCPUs (AMD EPYC, Intel Xeon).", "HSE06 single point, 4 runs (166 atoms): 647 to 908 s each on 16 vCPUs (AMD EPYC, Intel Xeon)."]}